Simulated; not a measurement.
{"formula": "Rb2KInBr4", "space_group": "P2/m", "property": "spin–orbit splittings at the band edges", "method": {"name": "r²SCAN with spin–orbit coupling", "program": "dft", "known_error": "In our tests on 11 semiconductors with no atom heavier than tellurium, r²SCAN's split-off energies were typically 5% under the measured ones (in Carrier and Wei, arXiv:cond-mat/0403409), while its gaps are usually too narrow, and its spin splittings have had only one test against measurement (Sakano et al., arXiv:1205.3005)."}, "notes": ["The bands, and so the gap, were made self-consistent with spin–orbit coupling, with no atom moved.", "The crystal has an inversion, which with time reversal keeps every level twofold, so no band's spins are split.", "Coordinates of k are in the reciprocal axes of the conventional cell.", "The remaining notes are on the crystal's structure and ground state.", "The gap of a halide in r²SCAN+rVV10 is typically 25 to 35% too narrow, by our tests."], "structure": {"cell": {"a": 8.177, "b": 4.74, "c": 8.237, "beta": 109.44}, "sites": [["Rb", "1a", 0, 0, 0], ["Rb", "1f", 0, 0.5, 0.5], ["K", "1e", 0.5, 0.5, 0], ["In", "1g", 0.5, 0, 0.5], ["Br", "2m", 0.2621, 0, 0.7558], ["Br", "2n", 0.2604, 0.5, 0.251]], "relaxed_in": "r²SCAN+rVV10", "starting_structure": "a calculated one from the Alexandria database"}, "values": {"r²SCAN_gap_without_the_coupling_eV": 3.38, "r²SCAN_gap_with_the_coupling_eV": 3.35, "valence_top_at": "zone-boundary point k = (0.5, 0.5, 0)", "conduction_bottom_at": "zone-boundary point k = (0.5, 0, 0)", "valence_spin_splitting_meV": 0, "valence_spin_splitting_coefficient_α_eV_Å": 0, "conduction_spin_splitting_meV": 0, "conduction_spin_splitting_coefficient_α_eV_Å": 0}, "ground_state": {"method": "r²SCAN+rVV10", "program": "dft", "energy_above_hull_meV_per_atom": 31, "magnetic_order": "none"}, "notes_on_the_results": {"notes": ["Without the coupling, neither edge is a threefold level that lies clear of the other bands, so no split-off energy is given."]}, "run_times": {"this_property": ["r²SCAN single point, 2 runs (8 atoms): 10 s (120 k-points) and 12 s (32 k-points) on 4 vCPUs (Intel Xeon).", "r²SCAN single point with band energies (8 atoms, 32 k-points, bands at 96 k-points): 13 s on 16 vCPUs (Intel Xeon).", "r²SCAN single point with band energies (8 atoms, 32 k-points, bands at 56 k-points): 25 s on 4 vCPUs (Intel Xeon).", "r²SCAN+SOC single point with band energies (8 atoms, 32 k-points, with a search for the band edges over many further k-points): 17 s on 16 vCPUs (Intel Xeon).", "Together these used 11 vCPU-minutes."]}}